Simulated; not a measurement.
{"material": "β-AlGaO₃/β-Al₁.₂₅In₀.₅Ga₀.₂₅O₃ on β-Ga₂O₃(010)", "family": "junctions of β-Ga₂O₃'s alloys", "design": {"substrate": "beta-Ga2O3", "face": "010", "first": "beta-AlGaO3", "second": "beta-Al1.25In0.5Ga0.25O3"}, "junction": "β-AlGaO₃/β-Al₁.₂₅In₀.₅Ga₀.₂₅O₃ on β-Ga₂O₃(010)", "structure": "β-gallia", "substrate": "β-Ga₂O₃", "face": "(010)", "method": {"program": "dft", "version": "0.2.0 for most permittivities and relaxations of superlattices", "settings": "PAW at 520 eV. Each layer is relaxed in r²SCAN as a strained bulk crystal. Its band edges are those of a dielectric-dependent hybrid, which is PBE0 with its share of exact exchange set once to the inverse of the layer's electronic permittivity in r²SCAN. r²SCAN adds the shifts from a finer k-mesh and from spin–orbit coupling. The potentials at the atoms of an r²SCAN superlattice line up the two layers, whose middles are held while the interfaces relax, and the barriers are the mean of its two interfaces'."}, "check_against_measurements": {"summary": "The barrier for electrons was compared with 10 measured junctions of β-(Al,Ga)₂O₃ on β-Ga₂O₃ (Bhuiyan et al., 2020, 2021 and 2023; Wakabayashi et al., 2018), each a valence offset from photoemission plus measured gaps, with up to 52% Al, which was rounded to eighths. Its mean error was 0.07 eV in a value and 0.12 eV in a change between two junctions, but nine of the ten come from one laboratory and are uncertain by 0.15 to 0.2 eV, and four are on (100), which isn't offered here since its calculated value depends by up to 0.2 eV on where the alloy's cell is cut. The barrier for holes, on which the type of alignment rests, failed its check, and the face's effect, alloys with In or more Al, other substrates and the gaps are unchecked.", "properties": {"barrier for electrons": {"bar": "met", "least_change_taken_as_resolved": "0.2 eV"}}, "failed": {"barrier for holes": "an error in a change of 0.133 eV, against a bar of 0.06 and 0.125 for predicting no change"}}, "warnings": "An alloy is one small ordered cell, the interfaces are undoped, and the atoms don't vibrate. Whether a layer could be grown, or would relax its strain, separate or take another structure, is untested.", "definitions": "The barrier for electrons is the second layer's conduction edge less the first's, and that for holes is the first's valence edge less the second's. Of the four methods, the last is the result, and the only one that the check against measurements speaks of. The substrate only sets the lattice in the plane. Strain is positive under tension, against a lattice that in an alloy is interpolated linearly between calculated ones.", "barriers_from_the_first_layer_into_the_second_eV": {"r²SCAN": {"electrons": -0.616, "holes": 0.155}, "HSE06": {"electrons": -0.674, "holes": 0.138}, "dielectric-dependent hybrid": {"electrons": -0.681, "holes": 0.155}, "that hybrid with spin–orbit coupling": {"electrons": -0.681, "holes": 0.156}}, "calculated_alignment": "staggered (type II)", "layers": [{"material": "β-AlGaO₃", "is_an_ordered_model_of_an_alloy": true, "strains_along_the_cell_vectors_in_the_plane_percent": [1.66, 1.85], "principal_strains_in_the_plane_percent": [1.64, 1.93], "strain_along_the_growth_percent": -1.58, "mean_bonds_A": {"Al–O": 1.942, "Ga–O in tetrahedra": 1.854}, "electronic_permittivity_r2scan": 3.37, "share_of_exact_exchange": 0.297, "orbitals_of_the_edges_r2scan": {"valence": {"O 2p": 0.981, "Ga 4p": 0.008}, "conduction": {"O 2s": 0.3, "O 2p": 0.061, "Al 3s": 0.198, "Ga 4s": 0.422, "Ga 4p": 0.018}}, "gap_eV": {"r²SCAN": 3.737, "HSE06": 4.881, "dielectric-dependent hybrid": 6.115, "that hybrid with spin–orbit coupling": 6.116}, "structure_before_relaxing_A": {"symbols": ["O", "O", "O", "O", "O", "O", "O", "O", "O", "O", "O", "O", "Al", "Al", "Al", "Al", "Ga", "Ga", "Ga", "Ga"], "cell": [[5.809, 0.0, 0.0], [-2.925066, 11.899769, 0.0], [0.0, 0.0, 2.942612]], "positions": [[0.156354, 1.963462, 0.0], [2.764431, 2.05866, 0.0], [0.04208, 5.902285, 0.0], [2.841854, 5.997484, 0.0], [0.119503, 9.841109, 0.0], [2.72758, 9.936307, 0.0], [4.304387, 0.047599, 1.471306], [1.582036, 3.891225, 1.471306], [4.190113, 3.986423, 1.471306], [-1.306179, 7.913346, 1.471306], [1.301898, 8.008545, 1.471306], [-1.420453, 11.85217, 1.471306], [2.990452, 4.045922, 0.0], [-0.106518, 7.853848, 0.0], [1.356015, 1.903963, 1.471306], [1.527919, 9.995806, 1.471306], [4.354899, 1.070979, 0.0], [-1.470965, 10.82879, 0.0], [-0.008432, 4.878905, 1.471306], [2.892366, 7.020864, 1.471306]]}, "structure_after_relaxing_A": {"symbols": ["O", "O", "O", "O", "O", "O", "O", "O", "O", "O", "O", "O", "Al", "Al", "Al", "Al", "Ga", "Ga", "Ga", "Ga"], "cell": [[5.809, 0.0, 0.0], [-2.925066, 11.899769, 0.0], [0.0, 0.0, 2.927117]], "positions": [[0.203395, 1.934882, 0.0], [2.757639, 2.091436, -0.0], [0.047462, 5.9645, 0.0], [2.836473, 5.935269, 0.0], [0.126295, 9.808333, 0.0], [2.680539, 9.964887, 0.0], [4.299005, -0.014615, 1.463558], [1.588828, 3.858448, 1.463558], [4.143072, 4.015002, 1.463558], [-1.259138, 7.884767, 1.463558], [1.295106, 8.041321, 1.463558], [-1.415071, 11.914385, 1.463558], [2.954693, 4.054115, 0.0], [-0.070759, 7.845654, -0.0], [1.391774, 1.89577, 1.463558], [1.49216, 10.003999, 1.463558], [4.36664, 1.090225, 0.0], [-1.482705, 10.809544, 0.0], [-0.020172, 4.85966, 1.463558], [2.904107, 7.040109, 1.463558]]}}, {"material": "β-Al₁.₂₅In₀.₅Ga₀.₂₅O₃", "is_an_ordered_model_of_an_alloy": true, "strains_along_the_cell_vectors_in_the_plane_percent": [0.22, -0.69], "principal_strains_in_the_plane_percent": [-1.27, 0.47], "strain_along_the_growth_percent": 0.75, "mean_bonds_A": {"In–O": 2.134, "Al–O": 1.972, "Al–O in tetrahedra": 1.783, "Ga–O in tetrahedra": 1.824}, "electronic_permittivity_r2scan": 3.33, "share_of_exact_exchange": 0.301, "orbitals_of_the_edges_r2scan": {"valence": {"O 2p": 0.969, "Al 3p": 0.019}, "conduction": {"O 2s": 0.273, "O 2p": 0.115, "In 5s": 0.261, "In 5p": 0.022, "Al 3s": 0.174, "Al 3p": 0.009, "Ga 4s": 0.144}}, "gap_eV": {"r²SCAN": 3.276, "HSE06": 4.346, "dielectric-dependent hybrid": 5.589, "that hybrid with spin–orbit coupling": 5.59}, "structure_before_relaxing_A": {"symbols": ["O", "O", "O", "O", "O", "O", "O", "O", "O", "O", "O", "O", "In", "In", "Al", "Al", "Al", "Al", "Al", "Ga"], "cell": [[5.809, 0.0, 0.0], [-2.925066, 11.899769, 0.0], [0.0, 0.0, 3.05942]], "positions": [[0.156354, 1.963462, 0.0], [2.764431, 2.05866, 0.0], [0.04208, 5.902285, 0.0], [2.841854, 5.997484, 0.0], [0.119503, 9.841109, 0.0], [2.72758, 9.936307, 0.0], [4.304387, 0.047599, 1.52971], [1.582036, 3.891225, 1.52971], [4.190113, 3.986423, 1.52971], [-1.306179, 7.913346, 1.52971], [1.301898, 8.008545, 1.52971], [-1.420453, 11.85217, 1.52971], [2.990452, 4.045922, 0.0], [-0.106518, 7.853848, 0.0], [1.356015, 1.903963, 1.52971], [1.527919, 9.995806, 1.52971], [4.354899, 1.070979, 0.0], [-1.470965, 10.82879, 0.0], [-0.008432, 4.878905, 1.52971], [2.892366, 7.020864, 1.52971]]}, "structure_after_relaxing_A": {"symbols": ["O", "O", "O", "O", "O", "O", "O", "O", "O", "O", "O", "O", "In", "In", "Al", "Al", "Al", "Al", "Al", "Ga"], "cell": [[5.809, 0.0, 0.0], [-2.925066, 11.899769, 0.0], [0.0, 0.0, 3.074886]], "positions": [[0.1511, 1.742636, 0.0], [2.724637, 1.835221, 0.0], [0.077557, 5.701297, 0.0], [2.804327, 6.116654, 0.0], [0.156726, 10.068275, 0.0], [2.720394, 10.160641, 0.0], [4.319425, 0.119323, 1.537443], [1.414501, 3.685372, 1.537443], [4.323824, 3.931328, 1.537443], [-1.394693, 8.044784, 1.537443], [1.43553, 8.239905, 1.537443], [-1.445135, 11.78812, 1.537443], [2.93513, 3.978178, 0.0], [-0.026764, 7.884474, 0.0], [1.288566, 1.720147, 1.537443], [1.572087, 10.191712, 1.537443], [4.338347, 0.999544, 0.0], [-1.460451, 10.894951, 0.0], [0.015272, 4.7797, 1.537443], [2.88896, 7.11543, 1.537443]]}}], "superlattice": {"thicknesses_A": {"β-Al₁.₂₅In₀.₅Ga₀.₂₅O₃": 10.8, "β-AlGaO₃": 10.2}, "atoms_held": [2, 5, 9, 12, 16, 19, 22, 25, 29, 32, 36, 39, 44, 47, 50, 53, 58, 61, 64, 67, 71, 74, 78, 81, 85, 88, 93, 96, 100, 103, 107, 110, 113, 116, 121, 124, 127, 130, 135, 138], "structure_before_relaxing_A": {"symbols": ["O", "O", "O", "O", "O", "O", "O", "O", "O", "O", "O", "O", "O", "O", "O", "O", "O", "O", "O", "O", "O", "O", "O", "O", "O", "O", "O", "O", "O", "O", "O", "O", "O", "O", "O", "O", "O", "O", "O", "O", "O", "O", "In", "In", "In", "In", "In", "In", "In", "Al", "Al", "Al", "Al", "Al", "Al", "Al", "Al", "Al", "Al", "Al", "Al", "Al", "Al", "Al", "Al", "Al", "Ga", "Ga", "Ga", "Ga", "O", "O", "O", "O", "O", "O", "O", "O", "O", "O", "O", "O", "O", "O", "O", "O", "O", "O", "O", "O", "O", "O", "O", "O", "O", "O", "O", "O", "O", "O", "O", "O", "O", "O", "O", "O", "O", "O", "O", "O", "O", "O", "Al", "Al", "Al", "Al", "Al", "Al", "Al", "Al", "Al", "Al", "Al", "Al", "Al", "Al", "Ga", "Ga", "Ga", "Ga", "Ga", "Ga", "Ga", "Ga", "Ga", "Ga", "Ga", "Ga", "Ga", "Ga"], "cell": [[5.809, 0.0, 0.0], [-2.925066, 11.899769, 0.0], [0.0, 0.0, 21.00701]], "positions": [[0.1511, 1.742636, 0.0], [0.1511, 1.742636, 3.074886], [0.1511, 1.742636, 6.149772], [0.1511, 1.742636, 9.224658], [2.724637, 1.835221, 3.074886], [2.724637, 1.835221, 6.149772], [2.724637, 1.835221, 9.224658], [0.077557, 5.701297, 0.0], [0.077557, 5.701297, 3.074886], [0.077557, 5.701297, 6.149772], [0.077557, 5.701297, 9.224658], [2.804327, 6.116654, 3.074886], [2.804327, 6.116654, 6.149772], [2.804327, 6.116654, 9.224658], [0.156726, 10.068275, 0.0], [0.156726, 10.068275, 3.074886], [0.156726, 10.068275, 6.149772], [0.156726, 10.068275, 9.224658], [2.720394, 10.160641, 3.074886], [2.720394, 10.160641, 6.149772], [2.720394, 10.160641, 9.224658], [4.319425, 0.119323, 1.537443], [4.319425, 0.119323, 4.612329], [4.319425, 0.119323, 7.687215], [1.414501, 3.685372, 1.537443], [1.414501, 3.685372, 4.612329], [1.414501, 3.685372, 7.687215], [1.414501, 3.685372, 10.762101], [4.323824, 3.931328, 1.537443], [4.323824, 3.931328, 4.612329], [4.323824, 3.931328, 7.687215], [-1.394693, 8.044784, 1.537443], [-1.394693, 8.044784, 4.612329], [-1.394693, 8.044784, 7.687215], [-1.394693, 8.044784, 10.762101], [1.43553, 8.239905, 1.537443], [1.43553, 8.239905, 4.612329], [1.43553, 8.239905, 7.687215], [-1.445135, 11.78812, 1.537443], [-1.445135, 11.78812, 4.612329], [-1.445135, 11.78812, 7.687215], [-1.445135, 11.78812, 10.762101], [2.93513, 3.978178, 0.0], [2.93513, 3.978178, 3.074886], [2.93513, 3.978178, 6.149772], [2.93513, 3.978178, 9.224658], [-0.026764, 7.884474, 3.074886], [-0.026764, 7.884474, 6.149772], [-0.026764, 7.884474, 9.224658], [1.288566, 1.720147, 1.537443], [1.288566, 1.720147, 4.612329], [1.288566, 1.720147, 7.687215], [1.572087, 10.191712, 1.537443], [1.572087, 10.191712, 4.612329], [1.572087, 10.191712, 7.687215], [1.572087, 10.191712, 10.762101], [4.338347, 0.999544, 0.0], [4.338347, 0.999544, 3.074886], [4.338347, 0.999544, 6.149772], [4.338347, 0.999544, 9.224658], [-1.460451, 10.894951, 3.074886], [-1.460451, 10.894951, 6.149772], [-1.460451, 10.894951, 9.224658], [0.015272, 4.7797, 1.537443], [0.015272, 4.7797, 4.612329], [0.015272, 4.7797, 7.687215], [2.88896, 7.11543, 1.537443], [2.88896, 7.11543, 4.612329], [2.88896, 7.11543, 7.687215], [2.88896, 7.11543, 10.762101], [0.203395, 1.934882, 12.22566], [0.203395, 1.934882, 15.152777], [0.203395, 1.934882, 18.079894], [2.757639, 2.091436, 12.22566], [2.757639, 2.091436, 15.152777], [2.757639, 2.091436, 18.079894], [2.757639, 2.091436, 0.0], [0.047462, 5.9645, 12.22566], [0.047462, 5.9645, 15.152777], [0.047462, 5.9645, 18.079894], [2.836473, 5.935269, 12.22566], [2.836473, 5.935269, 15.152777], [2.836473, 5.935269, 18.079894], [2.836473, 5.935269, 0.0], [0.126295, 9.808333, 12.22566], [0.126295, 9.808333, 15.152777], [0.126295, 9.808333, 18.079894], [2.680539, 9.964887, 12.22566], [2.680539, 9.964887, 15.152777], [2.680539, 9.964887, 18.079894], [2.680539, 9.964887, 0.0], [1.373939, 11.885154, 10.762101], [1.373939, 11.885154, 13.689218], [1.373939, 11.885154, 16.616335], [1.373939, 11.885154, 19.543452], [1.588828, 3.858448, 13.689218], [1.588828, 3.858448, 16.616335], [1.588828, 3.858448, 19.543452], [4.143072, 4.015002, 10.762101], [4.143072, 4.015002, 13.689218], [4.143072, 4.015002, 16.616335], [4.143072, 4.015002, 19.543452], [-1.259138, 7.884767, 13.689218], [-1.259138, 7.884767, 16.616335], [-1.259138, 7.884767, 19.543452], [1.295106, 8.041321, 10.762101], [1.295106, 8.041321, 13.689218], [1.295106, 8.041321, 16.616335], [1.295106, 8.041321, 19.543452], [1.509995, 0.014616, 13.689218], [1.509995, 0.014616, 16.616335], [1.509995, 0.014616, 19.543452], [2.954693, 4.054115, 12.22566], [2.954693, 4.054115, 15.152777], [2.954693, 4.054115, 18.079894], [-0.070759, 7.845654, 12.22566], [-0.070759, 7.845654, 15.152777], [-0.070759, 7.845654, 18.079894], [-0.070759, 7.845654, 0.0], [1.391774, 1.89577, 10.762101], [1.391774, 1.89577, 13.689218], [1.391774, 1.89577, 16.616335], [1.391774, 1.89577, 19.543452], [1.49216, 10.003999, 13.689218], [1.49216, 10.003999, 16.616335], [1.49216, 10.003999, 19.543452], [4.36664, 1.090225, 12.22566], [4.36664, 1.090225, 15.152777], [4.36664, 1.090225, 18.079894], [-1.482705, 10.809544, 12.22566], [-1.482705, 10.809544, 15.152777], [-1.482705, 10.809544, 18.079894], [-1.482705, 10.809544, 0.0], [-0.020172, 4.85966, 10.762101], [-0.020172, 4.85966, 13.689218], [-0.020172, 4.85966, 16.616335], [-0.020172, 4.85966, 19.543452], [2.904107, 7.040109, 13.689218], [2.904107, 7.040109, 16.616335], [2.904107, 7.040109, 19.543452]]}, "structure_after_relaxing_A": {"symbols": ["O", "O", "O", "O", "O", "O", "O", "O", "O", "O", "O", "O", "O", "O", "O", "O", "O", "O", "O", "O", "O", "O", "O", "O", "O", "O", "O", "O", "O", "O", "O", "O", "O", "O", "O", "O", "O", "O", "O", "O", "O", "O", "In", "In", "In", "In", "In", "In", "In", "Al", "Al", "Al", "Al", "Al", "Al", "Al", "Al", "Al", "Al", "Al", "Al", "Al", "Al", "Al", "Al", "Al", "Ga", "Ga", "Ga", "Ga", "O", "O", "O", "O", "O", "O", "O", "O", "O", "O", "O", "O", "O", "O", "O", "O", "O", "O", "O", "O", "O", "O", "O", "O", "O", "O", "O", "O", "O", "O", "O", "O", "O", "O", "O", "O", "O", "O", "O", "O", "O", "O", "Al", "Al", "Al", "Al", "Al", "Al", "Al", "Al", "Al", "Al", "Al", "Al", "Al", "Al", "Ga", "Ga", "Ga", "Ga", "Ga", "Ga", "Ga", "Ga", "Ga", "Ga", "Ga", "Ga", "Ga", "Ga"], "cell": [[5.809, 0.0, 0.0], [-2.925066, 11.899769, 0.0], [0.0, 0.0, 21.00701]], "positions": [[0.140464, 1.805614, 0.055904], [0.141474, 1.758396, 3.090805], [0.1511, 1.742636, 6.149772], [0.147719, 1.810797, 9.207757], [2.728176, 1.866429, 3.076822], [2.724637, 1.835221, 6.149772], [2.739062, 1.878713, 9.218528], [0.076098, 5.938402, 0.130818], [0.10755, 5.727432, 3.12063], [0.077557, 5.701297, 6.149772], [0.057146, 5.71179, 9.133188], [2.864261, 6.177367, 3.041354], [2.804327, 6.116654, 6.149772], [2.842694, 6.158575, 9.219544], [0.139154, 9.864511, 0.017428], [0.148643, 10.04674, 3.066578], [0.156726, 10.068275, 6.149772], [0.139757, 10.025718, 9.233537], [2.722573, 10.10293, 3.07504], [2.720394, 10.160641, 6.149772], [2.727059, 10.093637, 9.205815], [4.308423, 0.075237, 1.56843], [4.319425, 0.119323, 4.612329], [4.322519, 0.105574, 7.68237], [1.428834, 3.742916, 1.540774], [1.414501, 3.685372, 4.612329], [1.436427, 3.690945, 7.691865], [1.533855, 3.771525, 10.848253], [4.376402, 3.969623, 1.544262], [4.323824, 3.931328, 4.612329], [4.325477, 3.897426, 7.694375], [-1.28112, 8.007372, 1.345838], [-1.394693, 8.044784, 4.612329], [-1.400129, 8.073934, 7.693349], [-1.334518, 7.954633, 10.945133], [1.351103, 8.175637, 1.433354], [1.43553, 8.239905, 4.612329], [1.406616, 8.234182, 7.703088], [-1.44661, 11.826345, 1.613083], [-1.445135, 11.78812, 4.612329], [-1.446537, 11.8002, 7.680433], [-1.431239, 11.851432, 10.663576], [2.99741, 4.029395, -0.00226], [2.948559, 4.027988, 3.062102], [2.93513, 3.978178, 6.149772], [2.972171, 4.036641, 9.263669], [-0.052606, 7.869071, 3.029577], [-0.026764, 7.884474, 6.149772], [-0.081685, 7.847568, 9.278948], [1.297346, 1.771755, 1.575036], [1.288566, 1.720147, 4.612329], [1.30181, 1.745529, 7.676305], [1.523846, 10.123199, 1.570756], [1.572087, 10.191712, 4.612329], [1.564917, 10.164944, 7.672573], [1.525407, 10.104043, 10.697705], [4.345334, 1.009809, 0.071902], [4.33096, 1.011242, 3.08212], [4.338347, 0.999544, 6.149772], [4.347743, 1.023968, 9.189974], [-1.471535, 10.875644, 3.098733], [-1.460451, 10.894951, 6.149772], [-1.469574, 10.87546, 9.187422], [0.045774, 4.869871, 1.561706], [0.015272, 4.7797, 4.612329], [0.016811, 4.752373, 7.651404], [2.917504, 7.195351, 1.497045], [2.88896, 7.11543, 4.612329], [2.879725, 7.141309, 7.679404], [2.884022, 7.084318, 10.809836], [0.218014, 1.865974, 12.202893], [0.203395, 1.934882, 15.152777], [0.204609, 1.874827, 18.081024], [2.753061, 2.057647, 12.233774], [2.757639, 2.091436, 15.152777], [2.753051, 2.074883, 18.080887], [2.74112, 1.882261, 0.055945], [0.068153, 5.993219, 12.19239], [0.047462, 5.9645, 15.152777], [0.083912, 6.000858, 18.072467], [2.816915, 5.908542, 12.217884], [2.836473, 5.935269, 15.152777], [2.840332, 5.952047, 18.101609], [2.831575, 6.116189, 0.042283], [0.12916, 9.848263, 12.238235], [0.126295, 9.808333, 15.152777], [0.129086, 9.823749, 18.077711], [2.663595, 10.036881, 12.200695], [2.680539, 9.964887, 15.152777], [2.670803, 9.973223, 18.102433], [2.664442, 10.035448, 0.060981], [1.383504, 11.955699, 10.667285], [1.370697, 11.900657, 13.679455], [1.373939, 11.885154, 16.616335], [1.370409, 11.92032, 19.617603], [1.582065, 3.853787, 13.693536], [1.588828, 3.858448, 16.616335], [1.522971, 3.805842, 19.447748], [4.223152, 3.95595, 10.93831], [4.149112, 4.022043, 13.718516], [4.143072, 4.015002, 16.616335], [4.264577, 3.99895, 19.358723], [-1.262801, 7.878622, 13.720343], [-1.259138, 7.884767, 16.616335], [-1.217583, 7.897674, 19.529064], [1.349082, 8.132305, 10.856486], [1.301437, 8.048414, 13.695142], [1.295106, 8.041321, 16.616335], [1.301541, 8.07927, 19.556307], [1.511595, 0.00152, 13.679455], [1.509995, 0.014616, 16.616335], [1.497674, -0.024966, 19.572504], [2.94523, 4.006553, 12.286908], [2.954693, 4.054115, 15.152777], [2.954555, 4.038374, 18.033522], [-0.057563, 7.897596, 12.291038], [-0.070759, 7.845654, 15.152777], [-0.054717, 7.872476, 18.060583], [-0.032914, 7.906104, -0.027237], [1.349462, 1.803762, 10.700476], [1.388072, 1.867628, 13.679405], [1.391774, 1.89577, 16.616335], [1.337785, 1.827755, 19.572803], [1.493452, 10.03727, 13.678026], [1.49216, 10.003999, 16.616335], [1.488248, 10.055418, 19.580816], [4.362048, 1.081839, 12.191128], [4.36664, 1.090225, 15.152777], [4.353078, 1.074957, 18.103512], [-1.48052, 10.824747, 12.188004], [-1.482705, 10.809544, 15.152777], [-1.487859, 10.812111, 18.086158], [-1.478312, 10.820465, 0.073247], [0.003187, 4.82779, 10.764255], [-0.019661, 4.878271, 13.671037], [-0.020172, 4.85966, 16.616335], [0.021173, 4.931907, 19.557433], [2.904137, 7.028687, 13.685643], [2.904107, 7.040109, 16.616335], [2.924968, 7.118417, 19.525812]]}}, "run_times": ["r²SCAN relaxation of a strained layer in the DFT code (20 atoms): 23 s on 16 vCPUs (AMD EPYC).", "r²SCAN bands and permittivity of a strained layer in the DFT code (20 atoms): 193 s on 16 vCPUs (AMD EPYC).", "r²SCAN, HSE06, dielectric-dependent hybrid and spin–orbit levels of a strained layer in the DFT code (20 atoms): 45 s on 16 vCPUs (AMD EPYC).", "r²SCAN relaxation of a strained layer in the DFT code (20 atoms): 27 s on 16 vCPUs (AMD EPYC).", "r²SCAN bands and permittivity of a strained layer in the DFT code (20 atoms): 106 s on 16 vCPUs (AMD EPYC).", "r²SCAN, HSE06, dielectric-dependent hybrid and spin–orbit levels of a strained layer in the DFT code (20 atoms): 103 s on 16 vCPUs (AMD EPYC).", "r²SCAN relaxation of the superlattice (140 atoms): 141 s on 16 vCPUs (AMD EPYC)."]}